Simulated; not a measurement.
{"formula": "SrPt2Bi4", "space_group": "P4_2/mnm", "property": "orbital make-up of the electronic states", "method": {"name": "r²SCAN+rVV10, with Löwdin's projections of the states", "program": "our DFT code", "known_error": "In our tests on 61 crystals, our DFT code and VASP agreed within 0.05 eV on a centre and 1 point on a share nine times in ten, but another choice of orbitals often changes a share by 10 to 60% of itself, and typically moves a centre by 0.1 eV, or by 0.3 for an early metal's d and 0.7 for a metal's p."}, "notes": ["Our DFT code projects the states on free atoms' orbitals, made orthogonal by Löwdin's method, and our own script averages over energy, so counts and shares are approximate.", "A shell's centre is the mean energy of the middle 80% of its filled states, over all its element's atoms, and its marks are the means around their 10% and 90% points. Its count includes its share of the bonds, so a formally empty shell has one too.", "Energies are from the Fermi level, and states are counted down to −12 eV, or −17 for Bi 6s and Bi 6p. A shell may have gaps between its marks, so its centre is a mean and needn't be a level. Weight in a distant band can pull a mark far out, and the centre too.", "Densities of states are of both spins, and are converged to about 5%, except beside narrow peaks and in dips. Those at the Fermi level are averaged over about 0.1 eV, so beside a steep edge they take in its tail.", "The rest of the states lies in shells that aren't named, such as most elements' outer s, or in no orbital, as between the atoms. Most metals' empty p shells aren't projected on, so their neighbours' counts and shares take in part of that weight.", "The empty d shell of Sr is projected on for the shares, and not for the counts.", "The d shell of Sr is wide enough to take in part of the neighbours' states, so its weight at the Fermi level can be too high.", "These states are calculated without spin–orbit coupling, which would split Bi 6p and Pt 5d."], "values": {"filled_shells": {"Pt 5d": {"electrons_per_atom": 9.1, "centre_eV": -3.06, "lower_mark_eV": -4.4, "upper_mark_eV": -1.5}, "Bi 6s": {"electrons_per_atom": 1.9, "centre_eV": -10.82, "lower_mark_eV": -12.6, "upper_mark_eV": -4.5}, "Bi 6p": {"electrons_per_atom": 3.3, "centre_eV": -3.08, "lower_mark_eV": -6.6, "upper_mark_eV": -0.5}}, "states_at_the_fermi_level_per_eV_per_atom": 0.47, "mean_states_per_eV_per_atom_in_ranges_from_the_fermi_level": {"−1.5 to 0 eV": 0.62, "−0.3 to 0 eV": 0.55, "0 to 0.3 eV": 0.34, "0 to 1.5 eV": 0.36}, "shares_at_the_fermi_level_percent": {"Bi 6p": 57, "Pt 5d": 17, "Sr 4d": 9, "Bi 6s": 8, "the rest": 8}, "states_at_the_fermi_level_per_eV_per_atom_of_its_element": {"Sr 4d": 0.31, "Pt 5d": 0.28, "Bi 6s": 0.065, "Bi 6p": 0.47}}, "structure": {"cell": {"a": 9.181, "c": 4.451}, "sites": [["Sr", "2a", 0, 0, 0], ["Pt", "4f", 0.2672, 0.2672, 0], ["Bi", "8i", 0.195, 0.5671, 0]], "relaxed_in": "r²SCAN+rVV10", "starting_structure": "a calculated one from the Alexandria database"}, "ground_state": {"method": "r²SCAN+rVV10", "program": "our DFT code", "energy_above_hull_meV_per_atom": 106, "magnetic_order": "none"}, "notes_on_the_results": {"notes": ["Within 1.5 eV of the Fermi level the density of states, per eV and atom and averaged over about 0.1 eV, is highest (0.82) at −1.30 eV. Within 1.5 eV of the Fermi level it is lowest (0.22) at +0.35 eV."]}, "run_times": {"this_property": ["Our DFT code, r²SCAN+rVV10 single point with density of states, 2 runs (14 atoms, 128 k-points, 735-point k-mesh for the density of states): 22 to 56 s each on 16 vCPUs.", "Of these, the runs added for the analysis of the shells (methods run: r²SCAN+rVV10) used 15 vCPU-minutes.", "Of these, the runs added for the analysis of the Fermi level (methods run: r²SCAN+rVV10) used 5.9 vCPU-minutes.", "A calculation may also rest on runs that weren't added for it."]}}